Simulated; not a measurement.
{"formula": "ZnZr2Se4", "space_group": "Fd-3m", "property": "orbital make-up of the electronic states", "method": {"name": "r²SCAN, with Löwdin's projections of the states", "program": "our DFT code", "known_error": "In our tests on 61 crystals, our DFT code and VASP agreed within 0.05 eV on a centre and 1 point on a share nine times in ten, but another choice of orbitals often changes a share by 10 to 60% of itself, and typically moves a centre by 0.1 eV, or by 0.3 for an early metal's d and 0.7 for a metal's p."}, "notes": ["Our DFT code projects the states on free atoms' orbitals, made orthogonal by Löwdin's method, and our own script averages over energy, so counts and shares are approximate.", "A shell's centre is the mean energy of the middle 80% of its filled states, over all its element's atoms, and its marks are the means around their 10% and 90% points. Its count includes its share of the bonds, so a formally empty shell has one too.", "In our tests against measurement (in arXiv:1505.05245 and arXiv:2007.11150), r²SCAN put the d states of Zn and Cd 1.6 to 3.2 eV too high.", "Energies are from the Fermi level, and states are counted down to −17 eV. A shell may have gaps between its marks, so its centre is a mean and needn't be a level. Weight in a distant band can pull a mark far out, and the centre too.", "Densities of states are of both spins, and are converged to about 5%, except beside narrow peaks and in dips. Those at the Fermi level are averaged over about 0.1 eV, so beside a steep edge they take in its tail.", "The rest of the states lies in shells that aren't named, such as most elements' outer s, or in no orbital, as between the atoms. Most metals' empty p shells aren't projected on, so their neighbours' counts and shares take in part of that weight.", "These states are calculated without spin–orbit coupling, which would split Se 4p."], "structure": {"origin_choice": 2, "cell": {"a": 10.991}, "sites": [["Zn", "8a", 0.125, 0.125, 0.125], ["Zr", "16d", 0.5, 0.5, 0.5], ["Se", "32e", 0.2523, 0.2523, 0.2523]], "relaxed_in": "r²SCAN", "starting_structure": "a calculated one from the Alexandria database"}, "values": {"filled_shells": {"Zn 3d": {"electrons_per_atom": 10.0, "centre_eV": -8.33, "lower_mark_eV": -8.4, "upper_mark_eV": -7.9}, "Zr 4d": {"electrons_per_atom": 2.9, "centre_eV": null, "lower_mark_eV": null, "upper_mark_eV": -0.2}, "Se 4p": {"electrons_per_atom": 4.7, "centre_eV": -4.24, "lower_mark_eV": -6.2, "upper_mark_eV": -2.7}}, "states_at_the_fermi_level_per_eV_per_atom": 0.61, "mean_states_per_eV_per_atom_in_ranges_from_the_fermi_level": {"−1.5 to 0 eV": 0.19, "−0.3 to 0 eV": 0.49, "0 to 0.3 eV": 0.62, "0 to 1.5 eV": 0.63}, "shares_at_the_fermi_level_percent": {"Zr 4d": 82, "Se 4p": 11, "the rest": 7}, "states_at_the_fermi_level_per_eV_per_atom_of_its_element": {"Zn 3d": 0.003, "Zr 4d": 1.76, "Se 4p": 0.11}}, "ground_state": {"method": "r²SCAN", "program": "our DFT code", "energy_above_hull_meV_per_atom": 70, "magnetic_order": "none"}, "notes_on_the_results": {"notes": ["Part of Zr 4d lies far down, among the s bands, which pull its lower mark down to −9.5 eV, and can pull its centre too, which comes out at −3.50 eV, so neither is given as a value.", "Within 1.5 eV of the Fermi level the density of states, per eV and atom and averaged over about 0.1 eV, is highest (0.72) at +0.80 eV. Within 1.5 eV of the Fermi level it is lowest (0.016) at the lower end of that range."]}, "run_times": {"this_property": ["Our DFT code, r²SCAN single point with density of states (14 atoms, 6×6×6 k-mesh, 11×11×11 k-mesh for the density of states): 28 s on 16 vCPUs (Intel Xeon)."]}}